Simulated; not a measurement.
{"title": "A matched pair for the selective deposition of Mo: Mo(cht)(CO)₃, with no inhibitor, on Mo(110) and on hydroxylated Si₃N₄", "precursor": "Mo(cht)(CO)₃ [tricarbonyl(cycloheptatriene)molybdenum]", "co-reactant": "H₂ [hydrogen]", "series": ["Selective deposition: each precursor, with no inhibitor, on two surfaces. The first is bare Mo(110), and the second is β-Si₃N₄(0001) with 6.0 OH and 6.0 NH per nm²", "Selective deposition: Mo(cht)(CO)₃ [tricarbonyl(cycloheptatriene)molybdenum], with no inhibitor, on two surfaces. The first is bare Mo(110), and the second is each member in turn"], "method": "Plane-wave PAW DFT, on periodic slabs. Learned potentials quenched any glass and proposed the poses and paths, and r²SCAN+rVV10 refined the lowest, so it gives the structures, bond lengths and charges. The other functionals' energies are single points on those structures, with hybrids only where the slab has a gap. A lower pose or path may exist, and only a few sorts of first reaction were searched.", "known_errors": "Such calculations failed our test of whether they predict a measured selectivity. A kinetic rule, which we fixed beforehand, turned their energies into a call of growth on one surface, on the other, or with no selectivity. It was right for 22 of 50 published cases (44%), where always saying “no selectivity” is right for 25. Of the 25 selective cases it got 6 and had 3 backwards, and it called 9 of the other 25 selective. Where all the functionals agreed it was right for 19 of 38. On 24 further cases it got 11, as does that same guess. This tests the slabs, the energies and that rule together, and says nothing of any one energy's accuracy. The simpler comparisons of rates that are given here weren't tested themselves, and neither they nor the methods' agreement should be read as a forecast of whether or where a film grows. Each surface is one small, ideal patch, which is taken to stay as it is. A rate is that of the most reactive site that was found, however scarce, so a face with few such sites can seem as reactive as one with many. Steps, grain boundaries, dirt, later reactions, the precursor's decomposition in the gas and the growth of nuclei are left out, so a ratio of first steps' rates isn't a film's selectivity. This method's transition states missed our check against measurements: r²SCAN+rVV10 put 18 of 19, mostly of small molecules on silicon and metals, lower against the gas than experiments do, and was off by 0.38 eV on average (76% of their mean size, or 3.7 decades in a rate at 250 °C), and rev-vdW-DF2 by 0.30 eV (59%). A second check judged r²SCAN+rVV10's mean errors by pass marks that we fixed beforehand. Its measurements are mostly of small molecules, and its desorptions mostly of weakly bound ones, near 200 K. The 55 free-energy barriers to desorption from metals were 22% off, mostly too high, which passes, but is no better than guessing one value for all (rev-vdW-DF2 was 30% off, mostly too low, and misses). Without Au and Ag r²SCAN+rVV10's error is 32%, which would miss. The 31 on bare oxides and graphite were 18% off, which passes (rev-vdW-DF2 was 29% off, and misses). The 20 prefactors of desorption were 1.5 decades off, mostly too high, which only just passes, but is no better than guessing one value for all. The 16 free-energy barriers to a first reaction on metals were 26% off, mostly too low, which misses (rev-vdW-DF2 was 26% off, mostly too low, and misses). The 14 free-energy barriers to a layer's decomposition on metals were 51% off, mostly too high, which misses, and is no better than guessing one value for all (rev-vdW-DF2 was 50% off, and misses). The worst was four times too high, in a perfect layer that left its fragments no free site, and 3 more layers gave no value. The 10 chances that a precursor reacts at a collision were 4.2 decades off, too high in 8, which misses, and is no better than guessing one value for all (rev-vdW-DF2 was 4.0 decades off, too high in 8, and misses). About half of those references are our estimates from the dose that saturates a face, whereas the calculation is for its best site. The 12 chances that H₂ or CH₄ reacts at a collision with a metal were 1.6 decades off, too high in 12, which passes (rev-vdW-DF2 was 1.0 decades off, too high in 10, and passes). The 43 full layers' densities were 27% off, which misses. On metals the outcome was right for 42 of 43 molecules that react on heating, and 18 of 27 that leave whole, which misses. Another 5 of its slowest cases hadn't ended. No rate was checked for a precursor of Mo, Ru or Hf, on a native oxide, or for any precursor on a layer. The hydroxylated Si₃N₄ slab isn't in its lowest form. The values here count from the slab as it was prepared, unless they say otherwise.", "definitions": "Energies are electronic ones, in eV, with no zero-point term. A binding energy, a top and a reaction energy count from the surface and the molecule apart, and are negative where they lie lower. A reaction's top is its highest saddle, or what stands in for one, and its products may lie higher still. Its barrier is that top above the whole molecule's bound state, as it's given. No barrier was searched between that state and the gas or a path's start, so the desorption barrier is taken as the binding's size. A reaction's values are those of the site where its path was followed, and its product may lie lower at another. A table of the fastest reaction's rates takes each method's own fastest at each temperature. A star marks what is bound to the surface, and ·H a molecule or ligand that has taken up a hydrogen.", "rates": {"about": "Rates are by transition-state theory, from each named method's energies on r²SCAN+rVV10's structures, with a value for each temperature. The spread is the range of the methods' logarithms. rev-vdW-DF2 and optB88-vdW are close kin, so their agreement shows little. Gases are ideal, with their translation, rigid rotation, symmetry number and spin. Calculated vibrations are r²SCAN+rVV10's harmonic ones, of the whole molecule and of the surface's light atoms that it engages. A small imaginary one counts as real, and any under 50 cm⁻¹ is raised to that. Estimated vibrations come from a rule of ours, which turns a gas's rigid motions into soft vibrations and is fitted to calculated ones, so their prefactors are only typical ones. On 919 calculated states, most of them outside that fit, it misses the free energy's thermal part by 12% on average (about 13-fold in a rate at 280 °C), and by far more with bulky ligands, so it's shifted to match a like calculated state where there is one. Where H₂ meets a precursor's fragment, the estimate for a top or an added product is instead the median of the like calculated ones, which misses those by 7% on average. Every site is taken to cover 0.2 nm², to match the calculated one, to ignore its neighbours and to trap each molecule that strikes it while it's empty. Desorption follows from that by detailed balance. “At once” marks a constant over kT/h, about 10¹³ s⁻¹, where this theory fails and no spread is given. A reaction's rate is how fast an unreacted site is converted for good, if that were its only reaction. A product can fall back until its by-product leaves, or until a further step uses it up, which is assumed to take a second. Only the time that a site spends unreacted is counted, so a rate can exceed that step's. An H atom that splits off an arriving molecule on a metal is assumed not to return. The rate includes the wait for a molecule, so it can't exceed the collisions, and methods that all reach that limit may still differ on the barrier. Tunnelling, other conformers and a weakly bound molecule's free gliding are left out, so the spread isn't the whole error. These are single steps on an ideal face, and not rates of growth.", "celsius": [150, 250, 350], "pressures_Pa": {"precursor": 10, "co-reactant": 100}}, "surfaces": {"Mo(110)": {"is": "bare Mo(110)", "work_function_eV": {"r²SCAN+rVV10": 4.74}}, "hydroxylated Si₃N₄": {"is": "β-Si₃N₄(0001) with 6.0 OH and 6.0 NH per nm²", "note": "The crystal's own narrow channels run straight through the slab, to its held back. Its lowest empty level lies at its back.", "slab's_band_edges_from_the_vacuum_eV": {"r²SCAN+rVV10": {"highest_filled": -6.61, "lowest_empty": -1.92}, "HSE06-D3(BJ)": {"highest_filled": -7.25, "lowest_empty": -2.17}}}}, "precursor_on_the_clean_surfaces": {"Mo(110)": {"cell": "1.12 nm², 64 atoms before the gas, 3×3 k-points and 540 eV", "doubts": ["Some of these results are doubtful; see the notes after them."], "whole_molecule": {"held_by": "4 bonds between its Mo and the face's Mo, 10 bonds between its C and the face's Mo and 4 bonds between its O and the face's Mo", "shortest_distances_Å": {"its Mo to the face's Mo": 2.72, "its C to the face's Mo": 2.2, "its O to the face's Mo": 2.12}, "its_most_stretched_bond": "Mo–C, by 48%", "bader_charge_of_the_bound_molecule_e": -2.9, "binding_energy_eV": {"r²SCAN+rVV10": -5.95, "rev-vdW-DF2": -5.33, "optB88-vdW": -4.95, "spread": "1.00 eV (17%)"}, "vibrations": "calculated", "desorption": {"log10_prefactor_per_second_at_250_C": 20.7, "log10_rate_constant_per_second": {"r²SCAN+rVV10": [-52.1, -38.1, -28.7], "rev-vdW-DF2": [-44.7, -32.1, -23.7], "optB88-vdW": [-40.2, -28.5, -20.6], "spread": [11.9, 9.6, 8.1]}}}, "fastest_reaction_by_r²SCAN+rVV10_at_250_C": {"equation": "Mo(cht)(CO)₃ → Mo(cht)(CO)₂* + CO*", "doubts": ["Some of these results are doubtful; see the notes after them."], "sort": "scission of its Mo–CO bond", "lengths_at_its_top_Å": {"Mo–C, parting": 2.58}, "bader_charge_of_the_gas's_atoms_at_its_end_e": -3.26, "barrier_eV": {"r²SCAN+rVV10": 0.34, "rev-vdW-DF2": 0.39, "optB88-vdW": 0.3, "spread": "0.09 eV (26%)"}, "top_eV": {"r²SCAN+rVV10": -5.6, "rev-vdW-DF2": -4.94, "optB88-vdW": -4.64, "spread": "0.96 eV (17%)"}, "reaction_energy_eV": {"r²SCAN+rVV10": -6.26, "rev-vdW-DF2": -5.57, "optB88-vdW": -5.29, "spread": "0.97 eV (15%)"}, "vibrations": "calculated", "log10_prefactor_per_second_at_250_C": 12.4, "notes_on_the_results": {"doubts": ["By r²SCAN+rVV10 at 250 °C its product mostly falls back, so its rate rests on the assumed further step, and would be higher if that is quicker, as when its parts move apart on the metal or one of them desorbs.", "One of its bonds parts where no saddle was located, so its saddle is that of another stage.", "Its reaction energy is that of a lower form of the product, to which no way was calculated."]}}, "log10_rate_of_the_fastest_reaction_per_site_per_second": {"r²SCAN+rVV10": [2.4, 2.0, 1.6], "rev-vdW-DF2": [1.5, 1.2, 1.0], "optB88-vdW": [2.7, 2.2, 1.8], "spread": [1.2, 1.0, 0.8]}, "notes_on_the_results": {"doubts": ["The bound molecule has a bond far longer than in the gas (Mo–C, by 48%), so it's only loosely called whole. Its binding, and the barriers that count from it, are those of a molecule that has already opened or partly come apart."]}}, "hydroxylated Si₃N₄": {"cell": "1.50 nm², 150 atoms before the gas, 1×1 k-points and 540 eV", "doubts": ["The loss of its triene wasn't among the sorts that were searched, and might be faster than any that is given.", "Some of these results are doubtful; see the notes after them."], "whole_molecule": {"held_by": "1 hydrogen bond between its O and the face's H", "shortest_distances_Å": {"its O to the face's H": 1.98}, "bader_charge_of_the_bound_molecule_e": 0.0, "binding_energy_eV": {"r²SCAN+rVV10": -0.83, "rev-vdW-DF2": -0.66, "optB88-vdW": -0.91, "HSE06-D3(BJ)": -0.83, "ωB97M-V": -0.87, "spread": "0.25 eV (30%)"}, "vibrations": "calculated", "desorption": {"log10_prefactor_per_second_at_250_C": 18.1, "log10_rate_constant_per_second": {"r²SCAN+rVV10": [9.6, 11.2, 12.3], "rev-vdW-DF2": [11.7, 12.9, "at once"], "optB88-vdW": [8.7, 10.5, 11.7], "HSE06-D3(BJ)": [9.6, 11.3, 12.3], "ωB97M-V": [9.2, 10.9, 12.0], "spread": [3.0, 2.4, null]}}}, "fastest_reaction_by_r²SCAN+rVV10_at_250_C": {"equation": "Mo(cht)(CO)₃ → Mo(cht)(CO)₂* + CO", "sort": "loss of its CO to the gas", "lengths_at_its_top_Å": {"Mo–C, parting": 2.51, "Mo–O, forming": 2.34}, "barrier_eV": {"r²SCAN+rVV10": 1.49, "rev-vdW-DF2": 1.55, "optB88-vdW": 1.48, "HSE06-D3(BJ)": 1.55, "ωB97M-V": 1.5, "spread": "0.07 eV (5%)"}, "top_eV": {"r²SCAN+rVV10": 0.66, "rev-vdW-DF2": 0.89, "optB88-vdW": 0.58, "HSE06-D3(BJ)": 0.72, "ωB97M-V": 0.63, "spread": "0.31 eV (47%)"}, "reaction_energy_with_the_by_product_in_the_gas_eV": {"r²SCAN+rVV10": 0.57, "rev-vdW-DF2": 0.74, "optB88-vdW": 0.5, "HSE06-D3(BJ)": 0.48, "ωB97M-V": 0.26, "spread": "0.48 eV (84%)"}, "desorption_barrier_of_the_by_product_eV": {"r²SCAN+rVV10": 0.19, "rev-vdW-DF2": 0.16, "optB88-vdW": 0.22, "HSE06-D3(BJ)": 0.2, "ωB97M-V": 0.2, "spread": "0.06 eV (32%)"}, "vibrations": "calculated", "log10_prefactor_per_second_at_250_C": 12.6}, "log10_rate_of_the_fastest_reaction_per_site_per_second": {"r²SCAN+rVV10": [-8.9, -8.5, -7.4], "rev-vdW-DF2": [-11.2, -10.7, -9.2], "optB88-vdW": [-7.6, -7.6, -6.7], "HSE06-D3(BJ)": [-9.3, -9.0, -7.8], "ωB97M-V": [-9.7, -8.2, -7.1], "spread": [3.6, 3.1, 2.5]}, "other_reactions": [{"equation": "O–H* + Mo(cht)(CO)₃ → O–Mo(CO)₃(cht·H)*", "r²SCAN+rVV10": {"top_eV": 0.46, "reaction_energy_eV": -0.54}, "notes_on_the_results": {"doubts": ["At 250 °C its product mostly falls back."]}}], "notes_on_the_results": {"doubts": ["D3's coefficients for Mo switch near these structures, by a step of about 0.11 eV for each such atom, so HSE06-D3(BJ)'s values are less sure."]}}}, "co_reactant_on_the_clean_surface": {"Mo(110)": {"cell": "1.12 nm², 64 atoms before the gas, 3×3 k-points and 510 eV", "whole_molecule": {"held_by": "2 bonds between its H and the face's Mo", "shortest_distances_Å": {"its H to the face's Mo": 1.88}, "its_most_stretched_bond": "H–H, by 17%", "bader_charge_of_the_bound_molecule_e": -0.17, "binding_energy_eV": {"r²SCAN+rVV10": -0.5, "rev-vdW-DF2": -0.4, "optB88-vdW": -0.35, "spread": "0.15 eV (30%)"}, "vibrations": "calculated", "desorption": {"log10_prefactor_per_second_at_250_C": 14.5, "log10_rate_constant_per_second": {"r²SCAN+rVV10": [9.2, 10.2, 10.9], "rev-vdW-DF2": [10.3, 11.1, 11.7], "optB88-vdW": [10.9, 11.6, 12.1], "spread": [1.7, 1.4, 1.2]}}}, "fastest_reaction_by_r²SCAN+rVV10_at_250_C": {"equation": "H₂ → H* + H*", "sort": "scission of its H–H bond", "lengths_at_its_top_Å": {"H–H, parting": 1.06}, "bader_charge_of_the_gas's_atoms_at_its_end_e": -0.98, "barrier_eV": {"r²SCAN+rVV10": 0.05, "rev-vdW-DF2": 0.07, "optB88-vdW": 0.08, "spread": "0.03 eV"}, "top_eV": {"r²SCAN+rVV10": -0.45, "rev-vdW-DF2": -0.34, "optB88-vdW": -0.27, "spread": "0.18 eV (40%)"}, "reaction_energy_eV": {"r²SCAN+rVV10": -1.62, "rev-vdW-DF2": -1.41, "optB88-vdW": -1.33, "spread": "0.29 eV (18%)"}, "vibrations": "calculated"}, "log10_rate_of_the_fastest_reaction_per_site_per_second": {"r²SCAN+rVV10": [6.3, 6.2, 6.2], "rev-vdW-DF2": [6.3, 6.2, 6.1], "optB88-vdW": [6.2, 6.2, 6.1], "spread": [0.1, 0.0, 0.1]}}}, "co_reactant_on_what_the_precursor_leaves_at_250_C": {"hydroxylated Si₃N₄": {"the_fragment": "It's the product of Mo(cht)(CO)₃ → Mo(cht)(CO)₂* + CO. The fragment is taken as given. By r²SCAN+rVV10 at 250 °C and 10 Pa it forms at 10^-8.5 s⁻¹ for each site. That first reaction has doubts of its own. An atom that is called the face's may be the fragment's.", "cell": "1.50 nm², 170 atoms before the gas, 1×1 k-points and 540 eV", "doubts": ["Some of these results are doubtful; see the notes after them."], "whole_molecule": {"held_by": "no bond or hydrogen bond, going by distances", "shortest_distances_Å": {"its H to the face's O": 2.73}, "bader_charge_of_the_bound_molecule_e": 0.0, "binding_energy_eV": {"r²SCAN+rVV10": -0.07, "rev-vdW-DF2": -0.08, "optB88-vdW": -0.1, "HSE06-D3(BJ)": -0.09, "ωB97M-V": -0.09, "spread": "0.03 eV"}, "vibrations": "calculated", "desorption": {"log10_prefactor_per_second_at_250_C": 12.7, "log10_rate_constant_per_second": {"r²SCAN+rVV10": [12.9, 12.9, 12.8], "rev-vdW-DF2": [12.9, 12.8, 12.8], "optB88-vdW": [12.5, 12.6, 12.6], "HSE06-D3(BJ)": [12.7, 12.7, 12.7], "ωB97M-V": [12.7, 12.7, 12.7], "spread": [0.4, 0.3, 0.2]}}}, "fastest_reaction_by_r²SCAN+rVV10_at_250_C": {"equation": "Mo(cht)(CO)₂* + H₂ → Mo(cht)(CO)₂(H₂), which leaves the face", "sort": "displacement of the whole fragment from the face", "lengths_at_its_top_Å": {"Mo–O, parting": 2.71, "Mo–H, forming": 2.33}, "barrier_eV": {"r²SCAN+rVV10": 0.64, "rev-vdW-DF2": 0.65, "optB88-vdW": 0.67, "HSE06-D3(BJ)": 0.65, "ωB97M-V": 0.64, "spread": "0.03 eV (5%)"}, "top_eV": {"r²SCAN+rVV10": 0.57, "rev-vdW-DF2": 0.58, "optB88-vdW": 0.57, "HSE06-D3(BJ)": 0.56, "ωB97M-V": 0.55, "spread": "0.03 eV (5%)"}, "reaction_energy_with_the_by_product_in_the_gas_eV": {"r²SCAN+rVV10": 0.78, "rev-vdW-DF2": 0.64, "optB88-vdW": 0.91, "HSE06-D3(BJ)": 0.74, "ωB97M-V": 0.71, "spread": "0.27 eV (35%)"}, "desorption_barrier_of_the_by_product_eV": {"r²SCAN+rVV10": 0.73, "rev-vdW-DF2": 0.55, "optB88-vdW": 0.77, "HSE06-D3(BJ)": 0.7, "ωB97M-V": 0.75, "spread": "0.22 eV (30%)"}, "vibrations": "calculated", "log10_prefactor_per_second_at_250_C": 11.5}, "log10_rate_of_the_fastest_reaction_per_site_per_second": {"r²SCAN+rVV10": [-2.9, -1.4, -0.4], "rev-vdW-DF2": [-3.0, -1.6, -0.5], "optB88-vdW": [-3.0, -1.5, -0.5], "HSE06-D3(BJ)": [-2.8, -1.4, -0.4], "ωB97M-V": [-2.8, -1.3, -0.3], "spread": [0.2, 0.3, 0.2]}, "other_reactions": [{"equation": "Mo(cht)(CO)₂* + H₂ → Mo(cht)(CO)(H₂)* + CO", "r²SCAN+rVV10": {"top_eV": 1.5, "reaction_energy_with_the_by_product_in_the_gas_eV": 1.48}, "notes_on_the_results": {"doubts": ["A path with a saddle 0.90 eV lower was passed over, for its poorer product or its other stages."]}}, {"equation": "Mo(cht)(CO)₂* + H₂ → MoH(CO)₂(cht·H)*", "no_result": "DFT followed it, but its top, its product or its rate was unsound, so its values are left out. As calculated it wasn't clearly faster than those that are given, though it might be."}], "notes_on_the_results": {"doubts": ["D3's coefficients for Mo switch near these structures, by a step of about 0.10 eV for each such atom, so HSE06-D3(BJ)'s values are less sure."]}}}, "comparison": {"about": "These are calculated steps on ideal slabs, and no forecast of whether or where a film grows, even where the methods agree. A rule that we built on such steps called 22 of 50 published cases of selective deposition rightly (44%), where always saying “no selectivity” gets 25. What follows comes from the same states as the rates above. The precursor's uptake is how often an empty site gains it for at least a second. Where the bound molecule stays that long, every collision is assumed to count, less any that a calculated saddle before that state turns back. Otherwise it's the collisions times the chance of its likeliest reaction that leaves its central atom there. It has a range where a product can fall back or carry that atom off, or where the whole molecule, if it ignored its neighbours, would fill most sites but leaves within a second, as the further step that uses that state up takes a second or no time. Where r²SCAN+rVV10 has a by-product leave within that second, its calculated exit is the further step, and gives no range.", "log10_of_the_precursor's_uptake_on_Mo(110)_over_that_on_hydroxylated Si₃N₄": {"r²SCAN+rVV10": ["11.8 to 13.1", "10.8 to 12.6", "10.1 to 11.5"], "rev-vdW-DF2": ["14.0 to 15.4", "12.6 to 14.8", "11.6 to 13.3"], "optB88-vdW": ["10.8 to 11.8", "10.0 to 11.8", "9.4 to 10.8"], "spread": [3.6, 3.0, 2.5]}, "at_250_C": "By r²SCAN+rVV10, on Mo(110) the precursor binds by 5.9 eV and stays, and is assumed to be taken up at every collision, which is an upper limit, as any barrier on its way in is left out. On Mo(110) its bound state already has a bond far longer than in the gas, and so is partly reacted. On hydroxylated Si₃N₄ the precursor is taken up by reacting (Mo(cht)(CO)₃ → Mo(cht)(CO)₂* + CO), at about 10^-8 s⁻¹, or at about 10^-7 s⁻¹ if the product of another path (O–H* + Mo(cht)(CO)₃ → O–Mo(CO)₃(cht·H)*), which can fall back, is used up at once. On hydroxylated Si₃N₄ part of that reaction's way has no calculated top, so the rate may be too high. Its calculated uptake is at least tenfold faster on Mo(110) by all 3 methods."}, "run_times": {"about": "Measured hours of all the calculations that this pair draws on, most of which other records share. A card is a GPU.", "programs": ["dft", "dft", "PET-MAD-S 1.6.0", "dft-python", "simple-dftd3 1.7"], "r²SCAN+rVV10": {"core_hours": 1367.78}, "rev-vdW-DF2": {"core_hours": 33.55}, "optB88-vdW": {"core_hours": 34.42}, "HSE06-D3(BJ)": {"core_hours": 72.1, "card_hours": 0.01}, "ωB97M-V": {"core_hours": 288.3, "card_hours": 0.01}, "searches, and other runs": {"core_hours": 381.89, "card_hours": 0.25}}}